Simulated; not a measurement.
{"material": "amorphous SiO₂/largely crystalline HfO₂ with an oxide layer of 75% Po and 25% Ra", "family": "dipole layers between amorphous silica and largely crystalline hafnia", "design": {"dopant": "Ra", "codopant": "Po", "share": 75}, "added_cations_1e14_per_cm2": {"Po": 5.44, "Ra": 1.81}, "method": "Learned potentials made this structure. NEP89 quenched the two films, and PET-MAD relaxed them, and then, with every mass set to 25 u, melted the middle of the stack at 5000 K, held it at 3200 K for 4.5 ps, cooled it to 1400 K in 9 ps and then to 100 K, and relaxed it. r²SCAN at 500 eV (PAW, Γ point, dipole correction) then relaxed it for up to 12 steps, towards 0.12 eV/Å. Atoms tagged 0 stayed where the potentials put them, and those tagged 2 moved as one body. The undoped stacks' and crystalline oxides' values were calculated beforehand in the DFT code, with the same PAW files. A threshold shift is the vacuum step of a blank, which is the same stack with a layer of HfO₂, less this stack's.", "check_against_measurements": "This method missed its check: for six elements, differences between mean shifts were 0.32 V off, where 0.25 was allowed and predicting no change gives 0.44. That supports a large change's direction, and not its size. The other quantities are unchecked. No measured shift was compared for Po. No measured shift was compared for Ra.", "limits": "There is no silicon channel, gate metal or fixed charge, and the layer was put at the interface by hand. The potentials have no explicit long-range electrostatics. PET-MAD's energies favour large dipoles more than r²SCAN's do, so it probably exaggerates differences between layers. The slab's free faces can set its gap. The melt's height is fixed by an assumed volume for each oxide, which the added thickness mostly repeats.", "note": "This is one small glass. Its step scatters from glass to glass by 0.6 to 1.2 V, depending on the layer, so only the mean of many is a prediction. A state's shares are as the DFT code divides it among the atoms, and another division would give other shares.", "zero_of_the_shifts": "The blank only adds HfO₂ to HfO₂, which should shift nothing, yet its vacuum step lies 0.26 ± 0.05 V from that of the stack with no layer, for an unknown cause. So the zero of these shifts is unsure by about that much, and those from the blank were mostly more negative than the measured ones.", "threshold_shift_of_all_cells_V": {"mean": -1.266, "standard_error": 0.074, "cells": 126, "mean_from_the_stack_with_no_layer": -0.997}, "r2SCAN": {"vacuum_step_hafnia_less_silica_eV": -0.77, "slab_gap_eV": 3.134, "highest_filled_state_shares": {"O": 0.96, "Si": 0.0, "Hf": 0.04, "Po": 0.0, "Ra": 0.0}, "lowest_empty_state_shares": {"O": 0.48, "Si": 0.01, "Hf": 0.03, "Po": 0.47, "Ra": 0.0}, "threshold_shift_V": -0.459, "largest_force_left_eV_per_angstrom": 0.22, "dopants": {"Po": {"effective_coordination_number": 3.83, "oxygen_bond_angstrom": 2.088, "share_of_its_oxygens_on_Si": 0.33, "share_of_its_oxygens_on_Hf": 0.52}, "Ra": {"effective_coordination_number": 6.46, "oxygen_bond_angstrom": 2.793, "share_of_its_oxygens_on_Si": 0.07, "share_of_its_oxygens_on_Hf": 0.93}}, "Si_O_Si_bridges": 43, "oxygens_on_one_Si": 10, "O_O_bonds": 0}, "structure_from_the_learned_potentials": {"cell_angstrom": [10.5, 10.5, 30.0], "elements": "O Si O O Si Si O O O O O Si O Si O Si O O Si O O O O Si Si O Si O Si O Si O O O Si Si O O Si O O O Si O Si O Si Si Si O O O Si Si O O O Si O O O O O O O Si O O O O O O O O O Hf Hf O O O O O O O O Hf O O O O O O O Hf O O O O O O Hf Hf O O O O Hf O Hf Hf O O O Hf Hf O O O O Hf O O O Hf O Hf O O O Hf Hf Hf O Hf O Hf O Hf Hf Hf Hf O O Hf Po O Po O Po O O O O O O O O O Po Ra O O O Ra Po Po", "tags": "1000001100100110001011011011110010101011100100010011000011100010000010102122111222221221122212122111122111111221111212211121222222222211112211111111111111111111111111", "positions_angstrom": [[8.551, 9.436, 9.767], [5.124, 1.172, 6.346], [5.323, 3.706, 8.684], [8.865, 1.651, 6.049], [7.66, 2.62, 6.568], [10.136, 1.412, 7.019], [7.767, 0.235, 11.933], [3.67, 0.515, 10.566], [8.237, 4.099, 6.316], [4.528, 6.225, 8.69], [10.109, 9.534, 12.032], [8.641, 9.618, 8.176], [7.549, 8.554, 5.325], [1.63, 6.912, 15.55], [2.006, 0.269, 12.583], [0.167, 6.698, 8.71], [8.772, 8.165, 7.474], [3.753, 8.69, 9.151], [2.898, 10.021, 9.518], [9.89, 0.076, 7.898], [9.22, 4.165, 10.153], [0.298, 7.865, 15.606], [0.75, 8.021, 7.914], [8.615, 9.451, 11.378], [1.226, 9.539, 11.801], [2.434, 0.303, 8.21], [6.719, 7.11, 11.321], [7.903, 8.083, 11.884], [2.142, 3.738, 11.0], [3.271, 4.222, 9.989], [5.025, 7.752, 8.735], [9.002, 6.321, 5.506], [6.332, 1.719, 10.35], [10.246, 2.674, 8.048], [7.744, 1.65, 11.165], [6.013, 2.256, 8.881], [1.956, 6.24, 14.127], [3.163, 4.462, 7.287], [10.01, 2.844, 9.651], [5.65, 3.821, 17.742], [5.538, 6.993, 12.417], [3.552, 1.296, 5.966], [1.809, 5.321, 6.985], [6.904, 2.967, 14.821], [9.44, 5.14, 6.534], [1.423, 5.681, 8.538], [2.34, 0.419, 6.6], [8.424, 4.485, 11.541], [8.935, 7.883, 5.866], [7.305, 10.165, 7.452], [1.494, 9.665, 10.226], [7.68, 3.058, 12.011], [4.047, 4.688, 8.679], [1.264, 8.144, 6.365], [5.156, 1.198, 7.984], [0.493, 4.634, 6.264], [6.153, 7.751, 9.926], [3.32, 1.115, 12.043], [9.12, 1.637, 10.291], [9.471, 5.82, 8.012], [0.996, 1.225, 6.195], [10.416, 8.448, 5.461], [9.383, 4.873, 12.764], [2.024, 6.709, 6.118], [6.22, 2.295, 5.856], [6.49, 9.203, 6.404], [7.465, 2.416, 8.172], [5.609, 8.139, 7.259], [10.408, 6.974, 10.287], [2.268, 9.375, 6.078], [0.985, 2.858, 10.313], [5.518, 10.246, 5.669], [4.352, 5.124, 24.625], [4.621, 1.15, 12.994], [6.836, 10.373, 22.858], [8.311, 3.374, 24.245], [5.7, 3.276, 19.83], [6.562, 0.056, 16.115], [9.305, 4.94, 17.407], [1.586, 3.37, 22.859], [4.354, 8.622, 24.622], [6.834, 3.374, 22.862], [9.559, 3.382, 22.657], [4.354, 1.623, 24.622], [5.566, 8.625, 20.904], [5.722, 5.124, 23.152], [4.312, 10.375, 22.665], [3.142, 7.74, 19.531], [8.167, 7.617, 17.476], [1.587, 6.87, 22.861], [1.912, 1.618, 24.672], [9.606, 1.626, 24.611], [3.754, 3.177, 19.644], [0.473, 5.121, 23.144], [10.21, 10.426, 19.452], [7.166, 8.625, 24.673], [1.911, 5.118, 24.674], [9.504, 10.264, 16.837], [1.042, 7.982, 18.335], [4.828, 9.308, 17.992], [2.821, 8.93, 17.798], [0.476, 8.619, 23.142], [4.308, 6.876, 22.667], [5.567, 5.033, 20.988], [4.486, 2.424, 15.383], [8.152, 2.246, 16.903], [6.122, 1.917, 16.554], [0.482, 2.182, 16.079], [6.539, 8.879, 17.063], [0.477, 1.62, 23.141], [7.167, 1.622, 24.672], [3.102, 10.418, 19.566], [9.338, 1.29, 14.265], [5.188, 10.449, 19.793], [2.127, 3.608, 20.68], [1.912, 8.622, 24.673], [4.732, 5.124, 14.694], [6.836, 6.873, 22.863], [1.589, 10.371, 22.856], [9.649, 4.249, 19.384], [7.524, 4.698, 19.359], [5.776, 6.768, 18.693], [9.605, 5.126, 24.618], [8.771, 0.8, 18.432], [9.607, 8.622, 24.613], [8.312, 6.872, 24.246], [4.307, 3.379, 22.667], [9.559, 6.874, 22.657], [7.165, 5.123, 24.675], [3.057, 3.369, 24.251], [8.313, 10.372, 24.243], [5.724, 1.623, 23.151], [9.562, 10.374, 22.657], [3.059, 10.37, 24.248], [0.766, 8.54, 21.072], [10.077, 6.903, 17.352], [1.17, 1.772, 21.089], [4.646, 6.764, 20.445], [3.058, 6.869, 24.251], [5.725, 8.624, 23.15], [1.355, 6.847, 20.147], [1.971, 10.464, 16.907], [0.486, 4.986, 21.033], [1.339, 10.432, 20.485], [0.469, 6.531, 12.381], [1.043, 3.62, 18.995], [5.222, 3.154, 13.636], [5.567, 1.483, 18.448], [6.942, 5.47, 17.558], [1.855, 8.163, 12.349], [7.252, 10.02, 18.918], [8.882, 2.431, 19.532], [7.305, 5.598, 11.151], [5.946, 7.606, 15.623], [1.229, 5.772, 16.645], [5.763, 1.56, 20.953], [1.677, 5.053, 11.782], [2.96, 7.72, 16.119], [9.171, 3.014, 15.215], [2.674, 3.574, 17.0], [9.972, 6.415, 19.367], [2.906, 5.547, 20.586], [2.892, 2.712, 12.036], [8.331, 8.121, 20.513], [0.401, 0.15, 15.489], [4.527, 7.062, 14.229]]}, "structure_after_r2SCAN": {"cell_angstrom": [10.5, 10.5, 30.0], "elements": "O Si O O Si Si O O O O O Si O Si O Si O O Si O O O O Si Si O Si O Si O Si O O O Si Si O O Si O O O Si O Si O Si Si Si O O O Si Si O O O Si O O O O O O O Si O O O O O O O O O Hf Hf O O O O O O O O Hf O O O O O O O Hf O O O O O O Hf Hf O O O O Hf O Hf Hf O O O Hf Hf O O O O Hf O O O Hf O Hf O O O Hf Hf Hf O Hf O Hf O Hf Hf Hf Hf O O Hf Po O Po O Po O O O O O O O O O Po Ra O O O Ra Po Po", "tags": "1000001100100110001011011011110010101011100100010011000011100010000010102122111222221221122212122111122111111221111212211121222222222211112211111111111111111111111111", "positions_angstrom": [[8.524, 9.426, 9.76], [5.124, 1.172, 6.346], [5.323, 3.706, 8.684], [8.865, 1.651, 6.049], [7.66, 2.62, 6.568], [10.136, 1.412, 7.019], [7.699, 0.2, 11.906], [3.586, 0.552, 10.539], [8.237, 4.099, 6.316], [4.528, 6.225, 8.69], [10.052, 9.52, 12.02], [8.641, 9.618, 8.176], [7.549, 8.554, 5.325], [1.094, 6.702, 15.519], [1.924, 0.292, 12.549], [0.167, 6.698, 8.71], [8.772, 8.165, 7.474], [3.753, 8.69, 9.151], [2.868, 9.999, 9.515], [9.89, 0.076, 7.898], [9.022, 4.172, 10.098], [-0.257, 7.654, 15.464], [0.75, 8.021, 7.914], [8.555, 9.424, 11.368], [1.182, 9.518, 11.817], [2.434, 0.303, 8.21], [6.586, 7.137, 11.388], [7.857, 8.051, 11.89], [2.059, 3.814, 10.963], [3.254, 4.204, 9.979], [5.025, 7.752, 8.735], [9.002, 6.321, 5.506], [6.303, 1.725, 10.352], [10.246, 2.674, 8.048], [7.696, 1.643, 11.198], [6.013, 2.256, 8.881], [1.519, 6.077, 14.095], [3.163, 4.462, 7.287], [9.9, 2.882, 9.635], [4.968, 3.766, 17.635], [5.384, 7.16, 12.466], [3.552, 1.296, 5.966], [1.809, 5.321, 6.985], [6.456, 3.11, 14.844], [9.44, 5.14, 6.534], [1.423, 5.681, 8.538], [2.34, 0.419, 6.6], [8.281, 4.488, 11.523], [8.935, 7.883, 5.866], [7.305, 10.165, 7.452], [1.491, 9.577, 10.241], [7.621, 3.047, 12.049], [4.047, 4.688, 8.679], [1.264, 8.144, 6.365], [5.156, 1.198, 7.984], [0.493, 4.634, 6.264], [6.122, 7.76, 9.945], [3.217, 1.156, 12.006], [9.073, 1.652, 10.314], [9.471, 5.82, 8.012], [0.996, 1.225, 6.195], [10.416, 8.448, 5.461], [9.311, 4.917, 12.673], [2.024, 6.709, 6.118], [6.22, 2.295, 5.856], [6.49, 9.203, 6.404], [7.465, 2.416, 8.172], [5.609, 8.139, 7.259], [10.348, 6.987, 10.253], [2.268, 9.375, 6.078], [0.86, 2.981, 10.309], [5.518, 10.246, 5.669], [3.547, 5.058, 24.49], [4.541, 1.246, 12.905], [6.031, 10.306, 22.722], [7.506, 3.307, 24.109], [4.948, 3.218, 19.718], [5.836, 0.096, 15.898], [8.6, 4.783, 17.271], [0.781, 3.304, 22.723], [3.549, 8.556, 24.486], [6.028, 3.308, 22.726], [8.753, 3.315, 22.522], [3.549, 1.556, 24.487], [4.849, 8.563, 20.772], [4.916, 5.058, 23.017], [3.506, 10.309, 22.53], [2.364, 7.894, 19.658], [7.478, 7.453, 17.384], [0.781, 6.803, 22.726], [1.107, 1.552, 24.537], [8.801, 1.559, 24.475], [3.013, 3.103, 19.529], [-0.332, 5.054, 23.008], [9.822, 10.452, 19.162], [6.361, 8.558, 24.538], [1.106, 5.051, 24.538], [8.597, 9.93, 16.707], [0.481, 7.704, 18.129], [4.267, 9.182, 17.832], [2.234, 8.776, 17.722], [-0.329, 8.553, 23.006], [3.502, 6.809, 22.531], [4.78, 4.955, 20.871], [3.962, 2.52, 15.196], [7.54, 2.114, 16.865], [5.504, 1.931, 16.458], [-0.301, 1.802, 16.344], [6.042, 8.973, 16.909], [-0.329, 1.553, 23.005], [6.362, 1.556, 24.536], [2.496, 10.422, 19.354], [8.772, 1.231, 14.239], [4.538, 10.376, 19.641], [1.378, 3.535, 20.564], [1.107, 8.555, 24.537], [4.371, 5.215, 14.549], [6.03, 6.806, 22.727], [0.784, 10.304, 22.72], [8.917, 4.18, 19.31], [6.831, 4.711, 19.265], [4.899, 6.605, 18.581], [8.8, 5.059, 24.482], [8.226, 0.744, 18.381], [8.801, 8.555, 24.478], [7.507, 6.805, 24.11], [3.501, 3.312, 22.532], [8.754, 6.808, 22.521], [6.359, 5.056, 24.54], [2.252, 3.303, 24.116], [7.507, 10.305, 24.107], [4.918, 1.556, 23.015], [8.757, 10.307, 22.521], [2.253, 10.303, 24.113], [-0.066, 8.508, 20.921], [9.404, 6.698, 17.208], [0.534, 1.666, 20.972], [3.867, 6.705, 20.34], [2.253, 6.803, 24.116], [4.919, 8.557, 23.015], [0.597, 6.812, 20.049], [1.288, 10.172, 16.723], [-0.262, 4.92, 20.913], [0.799, 10.336, 20.4], [0.303, 6.524, 12.34], [0.281, 3.51, 18.902], [4.866, 3.276, 13.58], [4.875, 1.42, 18.296], [6.189, 5.465, 17.487], [1.759, 8.164, 12.457], [6.661, 10.008, 18.784], [8.144, 2.355, 19.495], [7.104, 5.583, 11.267], [5.41, 7.666, 15.505], [0.579, 5.526, 16.51], [5.009, 1.492, 20.814], [1.637, 5.17, 11.689], [2.433, 7.496, 16.076], [8.67, 2.874, 15.31], [2.007, 3.239, 16.949], [9.261, 6.336, 19.211], [2.148, 5.501, 20.339], [2.734, 2.752, 12.021], [7.546, 7.986, 20.406], [-0.393, -0.137, 15.482], [4.081, 7.131, 14.109]]}, "run_times": ["melt and quench of 2 cells with the learned potential PET-MAD, 64 runs (166 atoms): 2,063 to 6,003 s each on 4 vCPUs (AMD EPYC, Intel Xeon).", "r²SCAN relaxation, 128 runs (166 atoms): 557 to 3,109 s each on 16 vCPUs (AMD EPYC, Intel Xeon).", "HSE06 single point, 4 runs (166 atoms): 847 to 1,569 s each on 16 vCPUs (AMD EPYC, Intel Xeon)."]}